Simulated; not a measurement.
{"formula": "SnGeMoO6", "space_group": "P4_2nm", "property": "infrared spectrum", "method": {"name": "r²SCAN, from the harmonic vibrations at Γ and the Born charges, with those charges from Berry phases, and with the electronic permittivity in HSE06", "program": "dft", "known_error": "In our tests of r²SCAN on 200 measured infrared and Raman lines of 41 crystals, half of the frequencies were within 1.6% and nine in ten within 7%, soft ones worst, but no intensity was compared with a measurement; none of those tests was on a magnet."}, "notes": ["In our tests HSE06's electronic permittivity was 5% below the measured one in MnO, and 7 to 25% below PBEsol+U's in four oxides.", "By symmetry, the optical modes are 3B1 + 9B2, seen in Raman spectra alone; 8A1 + 14E, seen in both Raman and infrared spectra; and 3A2, seen in neither.", "Only a few kinds of bond are examined in naming a mode's motion, so it may also stretch others.", "The magnetic order has less symmetry than the atoms, and the modes are averaged over its domains, so any splitting that it causes is left out.", "The lines are at their harmonic, transverse frequencies. Stability away from Γ wasn't calculated. Intensities are areas, averaged over directions and for a mole of the formula as it's written. A relative one has the largest as 100, and is null where symmetry forbids the line. Brackets give the direction of the field that is absorbed. Only the main shares of the kinetic energy are given.", "The values leave out spin–orbit coupling.", "The remaining notes are on the crystal's structure and ground state.", "r²SCAN can choose the wrong magnetic order, or give one to a crystal that really has none."], "caution": "The crystal's structure or ground state is in some doubt; see the notes after the results.", "structure": {"cell": {"a": 4.611, "c": 9.27}, "sites": [["Sn", "2a", 0, 0, 0], ["Ge", "2a", 0, 0, 0.3343], ["Mo", "2a", 0, 0, 0.6681], ["O", "4c", 0.1869, 0.1869, 0.4921], ["O", "4c", 0.1931, 0.1931, 0.177], ["O", "4c", 0.2079, 0.2079, 0.832]], "relaxed_in": "r²SCAN", "starting_structure": "a calculated one from the Alexandria database"}, "values": {"infrared_active_lines": 22, "strongest_line_cm-1": 434, "its_intensity_km_per_mol": 3066, "total_intensity_km_per_mol": 9193, "highest_polar_longitudinal_frequency_cm-1": 775, "lines": [{"frequency_cm-1": 117, "symmetry": "E (⊥ c)", "relative_intensity": 0, "raman_active": true, "kinetic_energy": "Sn 73%"}, {"frequency_cm-1": 140, "symmetry": "B1", "relative_intensity": null, "raman_active": true, "kinetic_energy": "O 100%"}, {"frequency_cm-1": 142, "symmetry": "E (⊥ c)", "relative_intensity": 0, "raman_active": true, "kinetic_energy": "Mo 47%, Ge 41%"}, {"frequency_cm-1": 171, "symmetry": "B2", "relative_intensity": null, "raman_active": true, "kinetic_energy": "Sn 50%, Mo 25%, Ge 19%"}, {"frequency_cm-1": 222, "symmetry": "E (⊥ c)", "relative_intensity": 6, "raman_active": true, "kinetic_energy": "Sn 56%, O 23%, Mo 16%"}, {"frequency_cm-1": 224, "symmetry": "A2", "relative_intensity": null, "raman_active": false, "kinetic_energy": "O 100%"}, {"frequency_cm-1": 260, "symmetry": "E (⊥ c)", "relative_intensity": 0, "raman_active": true, "kinetic_energy": "Ge 52%, Mo 29%, O 18%"}, {"frequency_cm-1": 261, "symmetry": "B2", "relative_intensity": null, "raman_active": true, "kinetic_energy": "Mo 41%, Sn 37%, O 16%"}, {"frequency_cm-1": 269, "symmetry": "A2", "relative_intensity": null, "raman_active": false, "kinetic_energy": "O 100%"}, {"frequency_cm-1": 277, "symmetry": "E (⊥ c)", "relative_intensity": 32, "raman_active": true, "kinetic_energy": "O 65%, Mo 19%"}, {"frequency_cm-1": 285, "symmetry": "A1 (∥ c)", "relative_intensity": 0, "raman_active": true, "kinetic_energy": "Sn 63%, Mo 21%"}, {"frequency_cm-1": 287, "symmetry": "B2", "relative_intensity": null, "raman_active": true, "kinetic_energy": "Ge 60%, O 19%, Mo 18%"}, {"frequency_cm-1": 291, "symmetry": "E (⊥ c)", "relative_intensity": 34, "raman_active": true, "kinetic_energy": "O 88%"}, {"frequency_cm-1": 308, "symmetry": "E (⊥ c)", "relative_intensity": 2, "raman_active": true, "kinetic_energy": "O 65%, Mo 16%, Ge 15%"}, {"frequency_cm-1": 320, "symmetry": "E (⊥ c)", "relative_intensity": 15, "raman_active": true, "kinetic_energy": "Ge 45%, O 20%, Mo 18%"}, {"frequency_cm-1": 330, "symmetry": "A1 (∥ c)", "relative_intensity": 1, "raman_active": true, "kinetic_energy": "Ge 61%, Mo 38%"}, {"frequency_cm-1": 350, "symmetry": "B1", "relative_intensity": null, "raman_active": true, "kinetic_energy": "O 100%"}, {"frequency_cm-1": 395, "symmetry": "B1", "relative_intensity": null, "raman_active": true, "kinetic_energy": "O 100%"}, {"frequency_cm-1": 419, "symmetry": "A2", "relative_intensity": null, "raman_active": false, "kinetic_energy": "O 100%"}, {"frequency_cm-1": 428, "symmetry": "E (⊥ c)", "relative_intensity": 4, "raman_active": true, "kinetic_energy": "O 99%"}, {"frequency_cm-1": 434, "symmetry": "A1 (∥ c)", "relative_intensity": 100, "raman_active": true, "kinetic_energy": "O 74%, Mo 16%", "motion": "stretches Mo–O"}, {"frequency_cm-1": 479, "symmetry": "E (⊥ c)", "relative_intensity": 34, "raman_active": true, "kinetic_energy": "O 96%", "motion": "stretches Mo–O"}, {"frequency_cm-1": 506, "symmetry": "E (⊥ c)", "relative_intensity": 4, "raman_active": true, "kinetic_energy": "O 96%", "motion": "stretches Mo–O"}, {"frequency_cm-1": 521, "symmetry": "B2", "relative_intensity": null, "raman_active": true, "kinetic_energy": "O 97%", "motion": "stretches Ge–O and Mo–O"}, {"frequency_cm-1": 531, "symmetry": "E (⊥ c)", "relative_intensity": 5, "raman_active": true, "kinetic_energy": "O 98%"}, {"frequency_cm-1": 536, "symmetry": "A1 (∥ c)", "relative_intensity": 0, "raman_active": true, "kinetic_energy": "O 98%", "motion": "stretches Ge–O"}, {"frequency_cm-1": 573, "symmetry": "E (⊥ c)", "relative_intensity": 1, "raman_active": true, "kinetic_energy": "O 95%", "motion": "stretches Ge–O"}, {"frequency_cm-1": 583, "symmetry": "A1 (∥ c)", "relative_intensity": 0, "raman_active": true, "kinetic_energy": "O 100%"}, {"frequency_cm-1": 594, "symmetry": "B2", "relative_intensity": null, "raman_active": true, "kinetic_energy": "O 94%", "motion": "stretches Ge–O"}, {"frequency_cm-1": 619, "symmetry": "E (⊥ c)", "relative_intensity": 61, "raman_active": true, "kinetic_energy": "O 92%"}, {"frequency_cm-1": 624, "symmetry": "A1 (∥ c)", "relative_intensity": 0, "raman_active": true, "kinetic_energy": "O 100%", "motion": "stretches Mo–O"}, {"frequency_cm-1": 627, "symmetry": "B2", "relative_intensity": null, "raman_active": true, "kinetic_energy": "O 85%"}, {"frequency_cm-1": 668, "symmetry": "B2", "relative_intensity": null, "raman_active": true, "kinetic_energy": "O 84%", "motion": "stretches Mo–O"}, {"frequency_cm-1": 695, "symmetry": "B2", "relative_intensity": null, "raman_active": true, "kinetic_energy": "O 99%", "motion": "stretches Mo–O and Ge–O"}, {"frequency_cm-1": 734, "symmetry": "A1 (∥ c)", "relative_intensity": 0, "raman_active": true, "kinetic_energy": "O 99%", "motion": "stretches Ge–O"}, {"frequency_cm-1": 752, "symmetry": "A1 (∥ c)", "relative_intensity": 0, "raman_active": true, "kinetic_energy": "O 100%", "motion": "stretches Mo–O"}, {"frequency_cm-1": 779, "symmetry": "B2", "relative_intensity": null, "raman_active": true, "kinetic_energy": "O 100%", "motion": "stretches Mo–O and Ge–O"}]}, "ground_state": {"method": "r²SCAN", "program": "dft", "energy_above_hull_meV_per_atom": 84, "magnetic_order": "antiferromagnetic"}, "notes_on_the_results": {"notes": ["The Born charges, as means over directions and each element's atoms, are 4.43 for Sn, 4.61 for Ge, 5.05 for Mo and −2.35 for O. A line's dipole needn't follow from the mean Born charges, since their principal values run from 3.73 to 5.94 for Mo and from −4.07 to −1.30 for O.", "The remaining notes are on the crystal's structure and ground state.", "In its magnetic order, a distortion strains the crystal by up to 0.6% and shifts atoms by up to 0.02 Å, which is averaged out in the structure that is given.", "Without a U, the gap in r²SCAN of a compound with moments on an open d shell can be several times too narrow."]}, "run_times": {"this_property": ["r²SCAN finite-difference Γ-point phonons with their ground state (36 atoms, 96 k-points, spin-polarised): 34 min on 16 vCPUs (AMD EPYC).", "r²SCAN single point with Berry-phase polarisation, 55 runs (36 atoms, 128 k-points, spin-polarised): 48 s to 4.3 min each on 16 vCPUs, summing to 1.9 h.", "HSE06 single point (36 atoms, 24 k-points, spin-polarised): 81 s on 16 vCPUs (AMD EPYC).", "HSE06 DFPT permittivity and Born charges with their ground state (36 atoms, 24 k-points, further k-points of its own for the field's response, spin-polarised): 11 min on 32 vCPUs (AMD EPYC).", "Together these used 46 vCPU-hours."]}}